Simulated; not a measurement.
{"formula": "Ti4RhIr3", "space_group": "I4/mmm", "property": "optical response and colour of a metal", "method": {"name": "r²SCAN", "program": "dft", "known_error": "In our tests on 21 metals, its reflectance near 633 nm missed the measured one by 4 percentage points in the median, but by 19 to 28 in copper, TiN and AuAl₂, and in an earlier test by 38 in VN."}, "notes": ["The spectrum is that of independent particles, without local fields or spin–orbit coupling. The free electrons' damping isn't calculated, but taken as 0.1 eV. The transitions between bands are smeared by 0.1 eV, and their lifetimes, which would smooth peaks and dips, are left out.", "A reflectance is a flat surface's at normal incidence, and the colour is that of its mirror reflection in daylight. They and ε are means over polarisations. The film is free-standing and has that mean ε, and the sunlight is AM1.5G. The sphere is far smaller than the wavelength, and a value for a range is a mean over photon energy.", "The lowest plasmon is taken as the first energy at which ε₁ rises through zero with an ε₂ under 2, or under 5 if that zero is sharp. The strongest peak of energy loss can lie far higher. Over 8 eV ε₁ often grazes zero, so the plasmon can be many eV wide, and another zero could have counted. Its energy hasn't been tested against measurement."], "values": {"unscreened_plasma_energy_of_free_electrons_eV": 5.3, "least_unscreened_plasma_energy_over_polarisations_eV": 4.74, "polarisation_of_plasmon_and_onset": "along c", "lowest_plasmon_eV": 13.23, "interband_onset_eV": null, "reflectance_percent": {"450 nm": 53, "550 nm": 55, "633 nm": 54, "650 nm": 53}, "permittivity_at_633_nm": {"ε1": 14, "ε2": 26}, "interband_ε2": {"0.5 eV": 20, "0.75 eV": 14, "1 eV": 16, "1.25 eV": 18, "1.5 eV": 22, "2 eV": 27, "3 eV": 23, "5 eV": 14}, "colour_CIELAB": {"L*": 79, "a*": -1, "b*": 1, "C*": 2}, "sunlight_absorbed_by_an_opaque_piece_percent": 42, "daylight_through_a_10_nm_film_percent": 15, "width_of_hyperbolic_range_eV": 0.0, "absorption_of_a_small_sphere_in_water_um2_per_um3": {"400 to 700 nm": 8.9, "700 to 1350 nm": 5.2}, "mean_interband_ε2_from_800_to_2500_nm": 17}, "structure": {"cell": {"a": 4.144, "c": 13.819}, "sites": [["Ti", "8g", 0, 0.5, 0.1247], ["Rh", "2a", 0, 0, 0], ["Ir", "2b", 0, 0, 0.5], ["Ir", "4e", 0, 0, 0.2483]], "relaxed_in": "r²SCAN", "starting_structure": "a calculated one from the Alexandria database"}, "ground_state": {"method": "r²SCAN", "program": "dft", "energy_above_hull_meV_per_atom": 21, "magnetic_order": "none"}, "notes_on_the_results": {"notes": ["The free electrons' plasma energy is 5.30 eV (4.7 across c and 6.3 along c). The plasmon is given for light polarised along c, where the crystal conducts best. That polarisation's ε₁ first rises through zero at 1.42 eV, but with an ε₂ of 15 that is too damped to count as a plasmon. The lowest zero that is sharp, or has little loss, is the plasmon at 13.23 eV.", "Up to 8 eV, the mean ε₂ of the transitions between bands has a local peak of 32 at 2.2 eV. For light polarised along c, the ε₂ of the transitions between bands is already over 1 at 0.3 eV, the lowest energy that is looked at, so no onset is given. A clear window, in which it stays under 1 just above the plasmon, is looked for only where the plasmon lies under 5 eV.", "At 633 nm, depending on the polarisation, it reflects 56% across c and 49% along c, a contrast of 8 points by the unrounded values.", "The absorption of a small sphere of it in water has no strong, clear peak between 0.5 and 5 eV, but rises to 36 μm² per μm³ by 5 eV. The sphere's plasmon needs ε₁ near −3.5 and a small ε₂.", "From 3.00 eV to 3.85 eV, ε₁ is negative for one polarisation and positive for another, and that is the widest of several such stretches. But to count as hyperbolic it has to be larger in size than ε₂ in both, and no such range is 0.05 eV wide. Within that stretch it comes nearest at 3.41 eV, where ε is −5.7 + 22i across c and 7.3 + 28i along c."]}, "run_times": {"this_property": ["r²SCAN single point with independent-particle optics (8 atoms, 512 k-points, 138 bands, k·p interpolation between the k-points): 1.9 min on 4 vCPUs (AMD EPYC)."]}}